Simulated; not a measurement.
{"formula": "Bi2CuPaS6", "space_group": "R3", "property": "relaxed structure and formation energy", "method": {"name": "r²SCAN+rVV10", "program": "dft", "known_error": "On compounds of Pa to Cm in our tests, with or without rVV10, it missed over 50 measured formation enthalpies by 0.07 to 0.08 eV per atom and 147 volumes by 2.2% on average. Its competing phases and elements may have used any of our builds. Put on one zero, their energies agreed within 0.13 meV per atom in nine of ten, but about one magnetic run in fifty ended in another state."}, "notes": ["A learned potential took the relaxation's first steps, and DFT finished it. No distortion of lower symmetry was looked for, except any that an order of spins or orbitals brings, so the crystal may be unstable against one.", "The values with spin–orbit coupling rest on a further run, with no atom moved. All the others leave it out. With Pa to Cm we haven't tested the coupling's effect on the formation energy against measurement, and it can differ much between functionals and between programs.", "The hull is built from a list of measured and predicted phases of these elements, in the same method. Most of those were relaxed by a learned potential and then loosely by DFT, which in a few left the potential's cell as it was.", "In our tests the cohesive energies of 22 transition metals missed by 0.4 eV per atom on average, and a compound carries its elements' errors in proportion.", "In our tests the cohesive energies of Th to Cm missed by up to 1 eV per atom.", "Without spin–orbit coupling, which lowers free atoms of Tl, Pb, Bi and Po, the cohesive energy is too high.", "A label such as Bi1 counts that element's sites, in the structure's order.", "Our list of phases has no other structure of this formula, so none was compared.", "Few compounds of Pa have been made, so a missing competing phase is likelier than usual.", "Protactinium has no stable isotope, so this crystal is radioactive.", "Its two gaps alone don't show whether spin–orbit coupling has inverted the bands.", "r²SCAN+rVV10 puts Cu's and Ag's filled d levels too high, so such a compound's gap is typically 0.6 to 1.1 eV too narrow, and can close.", "With spin–orbit coupling a gap in r²SCAN+rVV10 is usually too narrow, unless the bands are inverted, so it needn't be nearer the real one than the gap without."], "values": {"formation_energy_eV_per_atom": -0.829, "energy_above_hull_meV_per_atom": 79, "cohesive_energy_eV_per_atom": 4.28, "band_gap_eV": 1.48, "gap_is_direct": false, "least_direct_gap_eV": 1.53, "density_g_per_cm3": 5.98, "volume_Å3_per_atom": 25.13, "magnetic_order": "none", "formation_energy_with_spin_orbit_eV_per_atom": -0.769, "band_gap_with_spin_orbit_eV": 0.94, "least_direct_gap_with_spin_orbit_eV": 1.0, "dimensions_of_bonding": 3, "is_polar": true, "nearest_neighbours_Å": {"Cu–S": 2.23, "Pa–S": 2.61, "Bi–S": 2.76}, "neighbours": {"Bi1": "6 S (3 at 2.77 and 3 at 2.88 Å) [BiS₆ octahedron, angles 78 to 104°]", "Bi2": "6 S (3 at 2.76 and 3 at 2.87 Å) [BiS₆ octahedron, angles 84 to 99°]", "Cu": "3 S at 2.23 Å [CuS₃ trigonal plane]", "Pa": "6 S (3 at 2.61 and 3 at 2.69 Å) [PaS₆ octahedron, angles 85 to 93°]", "S1": "1 Pa at 2.61 Å and 2 Bi at 2.76 and 2.77 Å", "S2": "1 Cu at 2.23 Å, 1 Pa at 2.69 Å and 2 Bi at 2.87 and 2.88 Å"}, "shortest_distances_of_other_pairs_Å": {"Bi–Pa": 3.65}, "lowest_mixture_of_other_formulas": [{"formula": "Bi2S3", "space_group": "Pnma", "share_of_atoms": 0.5, "formation_energy_eV_per_atom": -0.454, "structure_is_from": "the Materials Project"}, {"formula": "CuPaS3", "space_group": "Cmcm", "share_of_atoms": 0.5, "formation_energy_eV_per_atom": -1.363, "structure_is_by_analogy": true}], "energy_above_that_mixture_meV_per_atom": 79}, "structure": {"cell": {"a": 6.839, "c": 18.613}, "sites": [["Bi", "3a", 0, 0, 0], ["Bi", "3a", 0, 0, 0.4878], ["Cu", "3a", 0, 0, 0.2336], ["Pa", "3a", 0, 0, 0.8039], ["S", "9b", 0.0052, 0.6341, 0.0612], ["S", "9b", 0.0119, 0.3757, 0.5608]], "relaxed_in": "r²SCAN+rVV10", "before_relaxation": {"source": "a calculated one from the Alexandria database", "space_group": "R3", "cell": {"a": 6.871, "c": 19.225}, "sites": [["Bi", "3a", 0, 0, 0], ["Bi", "3a", 0, 0, 0.4882], ["Cu", "3a", 0, 0, 0.233], ["Pa", "3a", 0, 0, 0.8077], ["S", "9b", 0.0005, 0.638, 0.0666], ["S", "9b", 0.0137, 0.3761, 0.5623]]}}, "notes_on_the_results": {"notes": ["Through its 6 S, Bi1 shares a face with 1 Pa, and corners with 6 Bi (Bi–S–Bi 124 to 128°), 3 Cu and 3 Pa. Through its 6 S, Bi2 shares edges with 3 Pa, and corners with 6 Bi (Bi–S–Bi 124 to 128°) and 3 Cu. Through its 3 S, Cu shares corners with 6 Bi and 3 Pa. Through its 6 S, Pa shares a face with 1 Bi, edges with 3 Bi, and corners with 3 Bi and 3 Cu.", "The formation energy is relative to rhombohedral Bi, fcc Cu, tetragonal Pa and orthorhombic S₈.", "No moments survive from a start with parallel spins.", "The band gap is indirect, from a point near k = (0.1, 0.23, 0.54) to a point near k = (0.33, −0.17, 1.33). The least direct gap lies at the zone-boundary point k = (0, 0.5, 1). Here k is in the reciprocal axes of the conventional cell."]}, "run_times": {"relaxation_and_ground_state": ["The learned potential PET-MAD, first guess at the structure, which DFT may not use (10 atoms): 14 s on 4 vCPUs (Intel Xeon).", "r²SCAN+rVV10 single point, 3 runs (10 atoms): from 12 s (3×3×3 k-mesh) to 31 s (196 k-points) on 4 vCPUs (Intel Xeon), summing to 68 s.", "r²SCAN+rVV10 relaxation (10 atoms, 50 k-points, 6 steps): 8 s on 16 vCPUs (Intel Xeon).", "r²SCAN+rVV10 single point with band energies, 2 runs (10 atoms, 50 k-points): 18 s (bands at 15 k-points) and 26 s (bands at 42 k-points) on 4 vCPUs (Intel Xeon).", "r²SCAN+rVV10 single point with band energies (10 atoms, 50 k-points, bands at 52 k-points): 10 s on 16 vCPUs (Intel Xeon).", "r²SCAN+rVV10+SOC single point with band energies, 2 runs (10 atoms, 3×3×3 k-mesh): 11 s (with a search for the band edges over many further k-points) and 13 s (bands at 12 k-points) on 16 vCPUs (Intel Xeon).", "Together these used 20 vCPU-minutes."]}}